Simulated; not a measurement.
{"formula": "Hf2CrIr", "space_group": "Fm-3m", "property": "relaxed structure and formation energy", "method": {"name": "r²SCAN", "program": "our DFT code", "known_error": "On magnetic metals in our tests, it missed measured formation enthalpies by 0.08 eV per atom and volumes by 2% on average. Its competing phases and elements may have used any of our builds. Put on one zero, their energies agreed within 0.13 meV per atom in nine of ten, but about one magnetic run in fifty ended in another state."}, "notes": ["A learned potential took the relaxation's first steps, and DFT finished it. No distortion of lower symmetry was looked for, except any that an order of spins or orbitals brings, so the crystal may be unstable against one.", "The values with spin–orbit coupling rest on a further run, with no atom moved and the spins started along c. All the others leave it out. In our tests on six compounds, our DFT code and VASP differed by 0.01 eV per atom on average in the coupling's effect on the formation energy.", "The hull is built from a list of measured and predicted phases of these elements, in the same method. Most of those were relaxed by a learned potential and then loosely by DFT, which in a few left the potential's cell as it was.", "In our tests the cohesive energies of 22 transition metals missed by 0.4 eV per atom on average, and a compound carries its elements' errors in proportion.", "The states at the Fermi level are averaged over about 0.1 eV.", "The formation energy is relative to hcp Hf, antiferromagnetic bcc Cr and fcc Ir.", "Our list of phases has no other structure of this formula, so none was compared.", "r²SCAN puts the magnetic metals Cr, Fe and Co too low in energy beside many of their compounds, so one that has been made can seem unstable, most of all where that element is among its competing phases. In our tests, the formation energies of CoSb, Co₂P, Zr₂Co, HfCo₂, FeGe, FeSi and Cr₃Si lay about 0.1 to 0.2 eV per atom above measured ones, but those of Pt's alloys with Cr or Fe (CrPt₃, FePt, FePt₃ and Fe₃Pt) lay about as far below.", "r²SCAN can give a metal moments that are too large, or that the real one lacks, and can choose the wrong order."], "structure": {"cell": {"a": 6.461}, "sites": [["Hf", "8c", 0.25, 0.25, 0.25], ["Cr", "4a", 0, 0, 0], ["Ir", "4b", 0.5, 0.5, 0.5]], "relaxed_in": "r²SCAN", "before_relaxation": {"source": "a calculated one from the Alexandria database", "space_group": "Fm-3m", "cell": {"a": 6.475}, "sites": [["Hf", "8c", 0.25, 0.25, 0.25], ["Cr", "4a", 0, 0, 0], ["Ir", "4b", 0.5, 0.5, 0.5]]}}, "values": {"formation_energy_eV_per_atom": -0.477, "energy_above_hull_meV_per_atom": 132, "cohesive_energy_eV_per_atom": 6.31, "band_gap_eV": 0.0, "states_at_fermi_level_per_eV_per_atom": 0.82, "unenhanced_sommerfeld_coefficient_mJ_per_K2_per_mol_of_atoms": 1.92, "density_g_per_cm3": 14.81, "volume_Å3_per_atom": 16.86, "magnetic_order": "ferromagnetic", "kind_of_order_is_decided_in_this_method": true, "net_moment_μB_per_formula_unit": 0.89, "formation_energy_with_spin_orbit_eV_per_atom": -0.495, "band_gap_with_spin_orbit_eV": 0.0, "states_at_fermi_level_with_spin_orbit_per_eV_per_atom": 0.83, "dimensions_of_bonding": 3, "is_polar": false, "nearest_neighbours_Å": {"Hf–Cr": 2.8, "Hf–Ir": 2.8}, "neighbours": {"Hf": "4 Ir at 2.80 Å, 4 Cr at 2.80 Å and 6 Hf at 3.23 Å", "Cr": "8 Hf at 2.80 Å and 6 Ir at 3.23 Å", "Ir": "8 Hf at 2.80 Å and 6 Cr at 3.23 Å"}, "lowest_mixture_of_other_formulas": [{"formula": "Hf2Ir", "space_group": "Pnma", "share_of_atoms": 0.75, "formation_energy_eV_per_atom": -0.812, "structure_is_from": "OQMD"}, {"formula": "Cr", "share_of_atoms": 0.25}], "energy_above_that_mixture_meV_per_atom": 132}, "notes_on_the_results": {"notes": ["The relaxed crystal is itself among the listed phases, one built by analogy with a form of Hf₂MnIr."]}, "run_times": {"relaxation_and_ground_state": ["The learned potential PET-OMat, first guess at the structure, which DFT may not use (4 atoms): 13 s on 4 vCPUs (AMD EPYC).", "Our DFT code, r²SCAN single point, 10 runs: from 6 s (4 atoms, 9×9×9 k-mesh, light settings) to 63 s (8 atoms, 432 k-points, spin-polarised, light settings) on 4 vCPUs (Intel Xeon), summing to 3.9 min.", "Our DFT code, r²SCAN single point, 4 runs (spin-polarised): from 30 s (16 atoms, 216 k-points, light settings) to 86 s (16 atoms, 392 k-points) on 16 vCPUs (Intel Xeon), summing to 3.4 min.", "Our DFT code, r²SCAN relaxation, 2 runs (4 atoms, 8×8×8 k-mesh, spin-polarised): 16 s (7 steps) and 21 s (5 steps) on 4 vCPUs (Intel Xeon).", "Our DFT code, r²SCAN relaxation, 4 runs (spin-polarised): from 9 s (4 atoms, 15×15×15 k-mesh, 4 steps) to 50 s (16 atoms, 147 k-points, 6 steps) on 16 vCPUs, summing to 1.7 min.", "Our DFT code, r²SCAN single point with band energies (4 atoms, 15×15×15 k-mesh, bands at 132 k-points, spin-polarised): 46 s on 4 vCPUs (Intel Xeon).", "Our DFT code, r²SCAN single point with density of states (4 atoms, 13×13×13 k-mesh, spin-polarised): 28 s on 4 vCPUs (Intel Xeon).", "Our DFT code, r²SCAN+SOC single point with density of states (4 atoms, 13×13×13 k-mesh): 52 s on 16 vCPUs (Intel Xeon).", "Together these used 2.0 vCPU-hours."]}}